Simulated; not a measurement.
{"formula": "CoMnB2O5", "space_group": "P-1", "property": "effective masses", "method": {"name": "r²SCAN+U without spin–orbit coupling or phonons, as the bare bands' conductivity masses, averaged over each edge's carriers at 300 K", "program": "The DFT code and BoltzTraP2 26.3.1"}, "notes": ["A carrier's mass is the harmonic mean over directions.", "The distance to the next band is the least at one k-point, among the states within 0.1 eV of the edge.", "The moments are held in their order, which a real crystal may have lost at 300 K. Another order, even of nearly the same energy, can halve or double a heavy mass.", "Values are capped at 50 mₑ. A heavier mass is only rough, and the interpolation's noise can make it far too light.", "These masses can depend strongly on the U, and with the same U two codes differed by a quarter in one of our tests. Real carriers in such a crystal may hop as small polarons, which are left out.", "The remaining notes are on the crystal's structure and ground state.", "In our tests on oxides, the gap in r²SCAN with a U missed measured ones by 0.5 eV on average, and was about as often too wide as too narrow.", "r²SCAN+U can choose the wrong magnetic order, or give one to a crystal that really has none."], "caution": "Some of these results are doubtful; see the notes after them.", "structure": {"cell": {"a": 3.225, "b": 6.204, "c": 9.374, "alpha": 104.28, "beta": 89.98, "gamma": 91.96}, "sites": [["Co", "2i", 0.2325, 0.3709, 0.0975], ["Mn", "2i", 0.2525, 0.782, 0.6371], ["B", "2i", 0.3192, 0.3195, 0.6534], ["B", "2i", 0.325, 0.8811, 0.1667], ["O", "2i", 0.2065, 0.0909, 0.1772], ["O", "2i", 0.2427, 0.2818, 0.5079], ["O", "2i", 0.2592, 0.6975, 0.0533], ["O", "2i", 0.2743, 0.5213, 0.7504], ["O", "2i", 0.4634, 0.1403, 0.7045]], "relaxed_in": "r²SCAN+U (U = 2.3 eV on Co and 1.7 eV on Mn)", "starting_structure": "a calculated one from the Alexandria database"}, "values": {"electron_mass_mₑ": "over 50", "electron_masses_by_direction_mₑ": {"at 5° from [110]": "over 50", "at 31° from a": "over 50", "at 12° from the normal to the ab plane": "over 50"}, "electron_density_of_states_mass_mₑ": 28, "effective_density_of_conduction_states_at_300_K_per_cm3": 3.8e+21, "distance_to_the_next_conduction_band_of_its_spin_eV": 0.02, "hole_mass_mₑ": 6.5, "hole_masses_by_direction_mₑ": {"at 2° from a": 2.4, "at 14° from c": 37, "at 14° from the normal to the ac plane": "over 50"}, "hole_density_of_states_mass_mₑ": 9.9, "effective_density_of_valence_states_at_300_K_per_cm3": 7.9e+20, "distance_to_the_next_valence_band_of_its_spin_eV": 0.02}, "ground_state": {"method": "r²SCAN+U", "program": "dft", "energy_above_hull_meV_per_atom": 15, "magnetic_order": "antiferromagnetic"}, "notes_on_the_results": {"notes": ["Electrons: 140 mₑ at 5° from [110], 540 at 31° from a and 880 at 12° from the normal to the ab plane, with a harmonic mean of 300. Their density-of-states mass, with all bands and valleys, is 28.5 mₑ. At the edge's own wavevector, the next band of its spin lies 0.06 eV higher. Among the states within 0.1 eV of the edge, that vertical distance falls to about 0.02 eV.", "Holes: 2.41 mₑ at 2° from a, 36.6 at 14° from c and 59 at 14° from the normal to the ac plane, with a harmonic mean of 6.52. Their density-of-states mass, with all bands and valleys, is 9.94 mₑ. At the edge's own wavevector, the next band of its spin lies 0.11 eV lower. Among the states within 0.1 eV of the edge, that vertical distance falls to about 0.02 eV.", "The magnetic cell is twice as large as the crystal's primitive cell. That folds the bands, so the next band can be the same one, brought from another wavevector."], "on_the_method": {"known_error": "We have no test on magnets or on bands as narrow as its electrons' and holes', whose masses depend strongly on the functional and the U, and whose real carriers often hop as small polarons."}}, "run_times": {"this_property": ["r²SCAN+U single point with band energies, 5 runs (36 atoms, 108 k-points, spin-polarised): from 24 s (bands at 1 k-point) to 2.2 min (bands at 320 k-points) on 16 vCPUs (AMD EPYC), summing to 6.8 min.", "BoltzTraP2, band interpolation and Boltzmann transport (36 atoms, 12 bands, 332 irreducible k-points): 6 s on 4 vCPUs (AMD EPYC).", "Together these used 1.8 vCPU-hours."]}}